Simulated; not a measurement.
{"formula": "SrAgBi", "space_group": "P6_3/mmc", "property": "surface energy and work function", "of": {"face": "(0 0 0 1)", "termination": "half a plane of Sr, with AgBi at 2.15 Å beneath it as cut"}, "method": {"name": "r²SCAN+rVV10 on a slab", "program": "dft", "known_error": "In our r²SCAN tests, work functions were 0.2 eV too low on average and up to 0.7 (37 faces of 16 crystals), and five elements' mean surface energies within 21% of measurement; compounds' are untested."}, "notes": ["The surface stress is rough: in our test on one face of a metal, it went from 0.8 to 1.9 N/m with the mesh and the thickness.", "The cut leaves half of one plane on each side, and a face that ends in a whole plane can have very different values.", "The cut breaks 14.6 Sr–Ag (3.54 Å) and 14.6 Sr–Bi (3.54 Å) bonds per nm², for the two new faces together.", "The slab is bare and stoichiometric. A learned potential (PET-OMat) chose its cut and starting positions, from which r²SCAN+rVV10 relaxed it, with its middle held. A reconstruction may have been missed, and no other thickness was tried.", "The values leave out spin–orbit coupling."], "caution": "The crystal's structure or ground state is in some doubt; see the notes after the results.", "structure": {"cell": {"a": 4.879, "c": 8.596}, "sites": [["Sr", "2a", 0, 0, 0], ["Ag", "2c", "1/3", "2/3", 0.25], ["Bi", "2d", "1/3", "2/3", 0.75]], "relaxed_in": "r²SCAN+rVV10", "starting_structure": "a measured one from the Crystallography Open Database", "slab": {"atoms": 24, "thickness_A": 17.2, "surface_cell": {"a": 4.88, "b": 8.45, "gamma": 90.0}}}, "values": {"surface_energy_J_per_m2": 0.86, "work_function_eV": 1.76, "tensile_surface_stress_averaged_over_directions_N_per_m": -0.3, "outer_atoms_move_out_from_slab_middle_A": {"Sr": -0.44}}, "ground_state": {"method": "r²SCAN+rVV10", "program": "dft", "energy_above_hull_meV_per_atom": 0, "magnetic_order": "none"}, "notes_on_the_results": {"notes": ["The remaining notes are on the crystal's structure and ground state.", "The ground state's bands, in r²SCAN+rVV10, touch or overlap only slightly, and that functional can close a real gap."]}, "run_times": {"this_property": ["The learned potential PET-OMat, first guess at the structure, which DFT may not use (6 atoms): 7 s on 4 vCPUs (Intel Xeon).", "The learned potential PET-OMat, screening and relaxations of candidate slabs, 3 runs (at most 112 atoms): from 34 s (1 face) to 5.0 min (13 faces) on 16 vCPUs (AMD EPYC), summing to 6.9 min.", "r²SCAN+rVV10 relaxation in a fixed cell, 4 runs (cell with vacuum): from 38 s (30 atoms, 24 k-points, 5 steps) to 79 s (24 atoms, 40 k-points, 5 steps) on 16 vCPUs (AMD EPYC), summing to 3.3 min.", "r²SCAN+rVV10 single point, 3 runs: from 51 s (6 atoms, 1,344 k-points) to 4.7 min (30 atoms, 60 k-points, cell with vacuum) on 4 vCPUs, summing to 8.4 min.", "r²SCAN+rVV10 single point, 4 runs: from 20 s (12 atoms, 672 k-points) to 82 s (24 atoms, 84 k-points, cell with vacuum) on 16 vCPUs (AMD EPYC), summing to 3.4 min.", "Together these used 4.2 vCPU-hours.", "These runs were for 4 cuts of its faces together."]}}